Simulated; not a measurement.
{"formula": "GaSi3C3N", "space_group": "Pm", "property": "infrared spectrum", "method": {"name": "r²SCAN, from the harmonic vibrations at Γ and the Born charges", "program": "dft", "known_error": "In our tests of r²SCAN on 200 measured infrared and Raman lines of 41 crystals, half of the frequencies were within 1.6% and nine in ten within 7%, soft ones worst, but no intensity was compared with a measurement."}, "notes": ["By symmetry, the optical modes are 14A′ + 7A″, seen in both Raman and infrared spectra.", "Only a few kinds of bond are examined in naming a mode's motion, so it may also stretch others.", "The lines are at their harmonic, transverse frequencies. Stability away from Γ wasn't calculated. Intensities are areas, averaged over directions and for a mole of the formula as it's written. A relative one has the largest as 100. Brackets give the direction of the field that is absorbed. Only the main shares of the kinetic energy are given.", "The remaining notes are on the crystal's structure and ground state.", "The gap in r²SCAN is typically 20 to 30% too narrow, by our tests."], "caution": "Some of these results are doubtful; see the notes after them.", "values": {"infrared_active_lines": 21, "strongest_line_cm-1": 783, "its_intensity_km_per_mol": 2326, "total_intensity_km_per_mol": 10115, "highest_polar_longitudinal_frequency_cm-1": 972, "lines": [{"frequency_cm-1": 188, "symmetry": "A″ (∥ b)", "relative_intensity": 0, "raman_active": true, "kinetic_energy": "Ga 56%, Si 30%"}, {"frequency_cm-1": 222, "symmetry": "A′ (⊥ b)", "relative_intensity": 0, "raman_active": true, "kinetic_energy": "Si 43%, Ga 38%, C 17%"}, {"frequency_cm-1": 261, "symmetry": "A″ (∥ b)", "relative_intensity": 0, "raman_active": true, "kinetic_energy": "Si 73%, C 27%"}, {"frequency_cm-1": 269, "symmetry": "A′ (⊥ b)", "relative_intensity": 1, "raman_active": true, "kinetic_energy": "Ga 53%, Si 36%"}, {"frequency_cm-1": 345, "symmetry": "A″ (∥ b)", "relative_intensity": 0, "raman_active": true, "kinetic_energy": "Si 76%, C 18%"}, {"frequency_cm-1": 395, "symmetry": "A′ (⊥ b)", "relative_intensity": 0, "raman_active": true, "kinetic_energy": "Si 75%"}, {"frequency_cm-1": 444, "symmetry": "A′ (⊥ b)", "relative_intensity": 4, "raman_active": true, "kinetic_energy": "Si 55%, Ga 23%"}, {"frequency_cm-1": 542, "symmetry": "A″ (∥ b)", "relative_intensity": 21, "raman_active": true, "kinetic_energy": "N 89%"}, {"frequency_cm-1": 545, "symmetry": "A′ (⊥ b)", "relative_intensity": 2, "raman_active": true, "kinetic_energy": "Si 77%, C 17%"}, {"frequency_cm-1": 572, "symmetry": "A′ (⊥ b)", "relative_intensity": 4, "raman_active": true, "kinetic_energy": "Si 88%"}, {"frequency_cm-1": 660, "symmetry": "A′ (⊥ b)", "relative_intensity": 30, "raman_active": true, "kinetic_energy": "N 47%, Si 27%, C 25%", "motion": "stretches Si–N"}, {"frequency_cm-1": 707, "symmetry": "A′ (⊥ b)", "relative_intensity": 63, "raman_active": true, "kinetic_energy": "C 55%, Si 30%"}, {"frequency_cm-1": 731, "symmetry": "A′ (⊥ b)", "relative_intensity": 29, "raman_active": true, "kinetic_energy": "C 62%, N 22%, Si 16%"}, {"frequency_cm-1": 744, "symmetry": "A″ (∥ b)", "relative_intensity": 17, "raman_active": true, "kinetic_energy": "C 79%, Si 21%", "motion": "stretches Si–C"}, {"frequency_cm-1": 779, "symmetry": "A′ (⊥ b)", "relative_intensity": 28, "raman_active": true, "kinetic_energy": "C 61%, N 21%, Si 18%", "motion": "stretches Si–C"}, {"frequency_cm-1": 783, "symmetry": "A′ (⊥ b)", "relative_intensity": 100, "raman_active": true, "kinetic_energy": "C 53%, Si 29%, N 18%", "motion": "stretches Si–C"}, {"frequency_cm-1": 798, "symmetry": "A″ (∥ b)", "relative_intensity": 4, "raman_active": true, "kinetic_energy": "C 73%, Si 27%", "motion": "stretches Si–C"}, {"frequency_cm-1": 812, "symmetry": "A′ (⊥ b)", "relative_intensity": 19, "raman_active": true, "kinetic_energy": "C 72%, N 18%", "motion": "stretches Si–C"}, {"frequency_cm-1": 820, "symmetry": "A″ (∥ b)", "relative_intensity": 95, "raman_active": true, "kinetic_energy": "C 73%, Si 27%", "motion": "stretches Si–C"}, {"frequency_cm-1": 840, "symmetry": "A′ (⊥ b)", "relative_intensity": 12, "raman_active": true, "kinetic_energy": "C 81%", "motion": "stretches Si–C"}, {"frequency_cm-1": 854, "symmetry": "A′ (⊥ b)", "relative_intensity": 5, "raman_active": true, "kinetic_energy": "C 94%", "motion": "stretches Si–C"}]}, "structure": {"cell": {"a": 5.072, "b": 3.092, "c": 5.364, "beta": 90.24}, "sites": [["Ga", "1a", 0, 0, 0], ["Si", "1a", 0.4933, 0, 0.6675], ["Si", "1b", 0.5005, 0.5, 0.1738], ["Si", "1b", 0.9893, 0.5, 0.5014], ["C", "1a", 0.3956, 0, 0.0061], ["C", "1a", 0.8629, 0, 0.652], ["C", "1b", 0.3637, 0.5, 0.5009], ["N", "1b", 0.8582, 0.5, 0.1903]], "relaxed_in": "r²SCAN", "starting_structure": "a calculated one from the Alexandria database"}, "ground_state": {"method": "r²SCAN", "program": "dft", "energy_above_hull_meV_per_atom": 43, "magnetic_order": "none"}, "notes_on_the_results": {"notes": ["The second strongest line, at 820 cm⁻¹, is 95% as strong as the strongest, so a small error could make them change places.", "The Born charges, as means over directions and each element's atoms, are 2.52 for Ga, 2.87 for Si, −2.71 for C and −2.99 for N."]}, "run_times": {"this_property": ["r²SCAN DFPT Γ-point phonons, permittivity and Born charges with their ground state (8 atoms, 108 k-points, further k-points of its own for the field's response): 16 s on 16 vCPUs (AMD EPYC)."]}}